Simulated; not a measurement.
{"formula": "K2SrCdBi2", "space_group": "Pmc2_1", "property": "effective masses", "method": {"name": "r²SCAN+rVV10 without spin–orbit coupling or phonons, as the bare bands' conductivity masses, averaged over each edge's carriers at 300 K", "program": "The DFT code and BoltzTraP2 26.3.1", "known_error": "In our tests on two lead chalcogenides, of whose gaps spin–orbit coupling takes much, masses without it were about four times the measured ones or more."}, "notes": ["A carrier's mass is the harmonic mean over directions.", "The distance to the next band is the least at one k-point, among the states within 0.1 eV of the edge.", "A density-of-states mass gives the effective density of states at 300 K, and can lie under the conductivity mass where a band isn't parabolic.", "The remaining notes are on the crystal's structure and ground state.", "Without spin–orbit coupling, the gap in r²SCAN+rVV10 of a compound of Pb, Bi or Po can be far wider than the real one, as it is in PbTe and Bi₂Te₃.", "With spin–orbit coupling a gap in r²SCAN+rVV10 is usually too narrow, so it needn't be nearer the real one than the gap without."], "caution": "Some of these results are doubtful; see the notes after them.", "values": {"electron_mass_mₑ": 0.053, "electron_masses_by_direction_mₑ": {"along c": 0.043, "along a": 0.044, "along b": 0.097}, "electron_density_of_states_mass_mₑ": 0.046, "effective_density_of_conduction_states_at_300_K_per_cm3": 2.5e+17, "conduction_bottom_at": "Γ", "distance_to_the_next_conduction_band_eV": 1.07, "hole_mass_mₑ": 0.48, "hole_masses_by_direction_mₑ": {"along c": 0.3, "along a": 0.4, "along b": 2.4}, "hole_density_of_states_mass_mₑ": 0.82, "effective_density_of_valence_states_at_300_K_per_cm3": 1.9e+19, "valence_top_at": "Γ", "distance_to_the_next_valence_band_eV": 0.0}, "structure": {"cell": {"a": 5.033, "b": 10.001, "c": 8.319}, "sites": [["K", "2a", 0, 0.1631, 0], ["K", "2b", 0.5, 0.0756, 0.3155], ["Sr", "2a", 0, 0.4559, 0.347], ["Cd", "2b", 0.5, 0.3239, 0.6921], ["Bi", "2a", 0, 0.1821, 0.59], ["Bi", "2b", 0.5, 0.3882, 0.0629]], "relaxed_in": "r²SCAN+rVV10", "starting_structure": "a calculated one, made by putting other elements into a structure from the Materials Project or the Crystallography Open Database and relaxing it with the learned potential PET-OMat"}, "ground_state": {"method": "r²SCAN+rVV10", "program": "dft", "energy_above_hull_meV_per_atom": 0, "magnetic_order": "none"}, "notes_on_the_results": {"notes": ["Spin–orbit coupling, which is left out, takes much of HSE06's gap, so the real masses may be far from these, and even several times lighter.", "With spin–orbit coupling HSE06 leaves little or no gap, so the real crystal may be a semimetal without these band edges."]}, "run_times": {"this_property": ["r²SCAN+rVV10 single point with band energies, 6 runs (12 atoms, 48 k-points): from 19 s (bands at 251 k-points) to 77 s (bands at 172 k-points) on 16 vCPUs, summing to 4.4 min.", "r²SCAN+rVV10 single point with band energies (12 atoms, 48 k-points, bands at 1 k-point): 38 s on 4 vCPUs (Intel Xeon).", "BoltzTraP2, band interpolation and Boltzmann transport (12 atoms, 4 bands, 520 irreducible k-points): 14 s on 4 vCPUs (AMD EPYC).", "Together these used 74 vCPU-minutes."]}}